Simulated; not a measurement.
{"reaction": "[Ce(H₂O)₈]³⁺ + C₂H₃O₃⁻ ⇌ [Ce(C₂H₃O₃)(H₂O)₇]²⁺ + H₂O", "what": "Binding of C₂H₃O₃⁻, to give Ce(III) with 1 × glycolate, at a net charge of +2", "ligand": {"name": "glycolate", "as_a_neutral_molecule": "C₂H₄O₃", "SMILES_without_its_movable_protons,_and_with_its_donors_numbered": "[O-:1]CC([O-:2])=[O:3]"}, "about": "An equilibrium in water at 25 °C and infinite dilution, of the sort that decides what wet etches, cleans and polishes dissolve and keep in solution. A complex here has one central atom, and is given in its lowest form found, with whatever number of bound waters that has. Ions and ligands are crossed to fill series, so many of these species would really precipitate, polymerise or react further, or form too slowly to be seen, and none of that is considered.", "series": ["Binding of C₂H₃O₃⁻, to give M(III) with 1 × glycolate, at a net charge of +2", "Binding of L, with a charge of −1, to give Ce(III) with 1 × L, at a net charge of +2", "Binding of C₂H₃O₃⁻, to give Ce(III) with n × glycolate, at a net charge of +3 − n"], "method": {"solvent": "There are two models of the water, both inside a continuum. The fuller one gives each solute 12 explicit outer waters, beyond any that are bound to its centre. The other has no outer waters. The continuum has no hydrogen bonds, and hydrates small or highly charged ions too weakly, so without outer waters a reaction that neutralises charge is often too favourable by many powers of ten.", "structures": "The learned potential OrbMol-v2, with a cheap continuum and corrections from DFT, searched the number of bound waters, the donors, the protons' places, the shape and the conformation. The lowest forms were then relaxed in B3LYP-D4 by PySCF, in C-PCM water with SMD's radii, with def2-SVP on H to F, def2-TZVP on heavier atoms (less the main groups' f functions), and diffuse functions on N, chalcogens and halogens. They were ranked by their free energy in ωB97M-V, the main method, less 8 kJ/mol for each bound water, which is our estimate of its gain from outer waters. The lowest was given outer waters, as were any close second and any likely form with one or two more bound waters, which may last only among outer ones. The lowest of those was then taken, by that method and the potential's vibrations, or by DFT's own where those were in doubt. It's used in every method. The model with no outer waters uses the form from which that cluster was begun, which needn't be its own lowest. Except under its clusters, a species is described below as it is with no outer waters.", "outer_waters": "The learned potential searched about 250 arrangements of the outer waters on that form, and B3LYP-D4 relaxed the whole of the likeliest cluster in which the solute keeps its protons and ligands. Its vibrations are from one-sided differences of DFT's forces, less the potential's estimate of their anharmonic error. A solute X has the chemical potential of X(H₂O)₁₂, less that of (H₂O)₁₂ at a twelfth of the liquid's concentration. One minimum so stands for the liquid's many arrangements. Bound waters may come off as it relaxes, which leaves more than 12 outer ones, and those further ones are subtracted at water's own chemical potential. The solute's conformation isn't searched again among the waters, so it may keep an inner hydrogen bond that they would really open. A free ligand, or an ion with only water's ligands, usually has the mean of two or three independent searches. Any CCSD(T) value with outer waters is ωB97M-V's, plus what CCSD(T) changes in the reaction without them, in which each proton is for this counted as H₃O⁺ less H₂O. There is none if a species has another form among the waters.", "free_energies": "All methods share the terms for nuclear motion: a rigid rotor with B3LYP-D4's unscaled harmonic vibrations, from differences of its forces, with Grimme's free-rotor entropy for modes under about 100 cm⁻¹. Small imaginary wavenumbers, which waters' nearly free turns often give, count as real. The terms include the spin's multiplicity and the symmetry number, which for a complex and its clusters is that of its donors on the nearest ideal polyhedron, halved if it's chiral and its ligand isn't. A linear complex has the whole molecule's, if that is larger. Other forms, conformers and orbital degeneracy aren't counted. Solutes are at 1 mol/L, and water is the pure liquid.", "stand_ins": "So it searched again, with a closed-shell element standing in for the centre, for the forms and outer waters of [Ce(H₂O)₈]³⁺, and for the forms and outer waters of [Ce(C₂H₃O₃)(H₂O)₇]²⁺. DFT relaxed both results with the real element, and the second was taken if it was clearly lower or a new form.", "energies": "Final energies are single points by PySCF, in the def2-TZVPD basis with density fitting, in SMD's continuum of water at 25 °C, with SMD18's radii for Br and I and at least 2 Å for each metal. Elements past Kr have def2's scalar-relativistic core potentials, and there is no other relativity, no spin–orbit coupling and no counterpoise correction. The second continuum is C-PCM, with 1.2 times the van der Waals radii (1.32 Å for H, and at least 2.4 Å for metals) and no surface tensions. The values in a vacuum are on the same structures. There most ions with two or more negative charges don't bind their last electrons, which only the basis holds in. Ce has def2-TZVP, with no diffuse functions. Open shells are unrestricted. Several fillings of the centre's open shell were tried where its levels lie close. ", "water": "With outer waters, a water molecule's chemical potential is the step from (H₂O)₁₂ to (H₂O)₁₃, by the means of about 16 searches of each. Without them, it's that of one molecule in the continuum, at 55.34 mol/L.", "properties": "Charges, spins and Wiberg's bond orders are of ωB97M-V's orbitals in SMD, in intrinsic atomic orbitals that are built on the free atoms' Hartree–Fock orbitals. The frontier levels are that calculation's too, where the lowest empty one is often a diffuse state, and the dipole is about the centre of mass.", "tests": "Of 464 species that were searched again with twice the starts, 13 came out over 14 kJ/mol lower with outer waters, which is 2.5 powers of ten in a constant, and 13 as much higher. The largest fall was 25 kJ/mol. Of 925 searches of outer waters on ions that had several, 1 ended over 25 kJ/mol above their middle one, or the lower of two. Such a stray is left out, but wouldn't be noticed in a complex with a ligand, which nearly always has only one. In 189 reactions with no outer waters, ωB97M-V/def2-QZVPPD was 2.9 kJ/mol from the main method on average (4.2% of their free energies' mean size). In 189 reactions with no outer waters, ωB97M-V by Psi4 was 0.9 kJ/mol from the main method on average (1.3% of their free energies' mean size).", "runs": "The runs below include those on rival forms, whose warnings needn't apply to the forms that are used."}, "results": [{"model": "with 12 outer waters", "equation": "[Ce(H₂O)₈]³⁺ + C₂H₃O₃⁻ ⇌ [Ce(C₂H₃O₃)(H₂O)₇]²⁺ + H₂O", "known_error": "Against 553 binding constants that were measured, or follow from measured constants, ωB97M-V's values with 12 outer waters were 2.5 powers of ten off on average (50% of their mean size), with a mean error of +1.8. The other methods' average misses were: PBE0-D3(BJ) 3.3, r²SCAN-D4 2.9, CCSD(T) 2.5 (on 131). Between like-charged cases that differ only in the ion or the ligand, the 2741 changes were off by 67% of their measured mean size, and 92% of the 1754 of a power of ten or more had the right sign. Within one oxidation state, the 2708 changes were off by 67% of their measured mean size, and 92% of the 1736 of a power of ten or more had the right sign. The check of ωB97M-V, whose marks were 2 powers of ten, 50% and 85%, was missed. For the 172 with a ligand that we class, like this one, as binding by two donors, the mean error was +2.3, with a standard deviation of 1.8. For the 51 with this case's charges, the mean error was +0.3, with a standard deviation of 2.1. For the 12 with this ion, the mean error was +1.8, with a standard deviation of 2.0. For the 6 with this ligand, the mean error was +3.6, with a standard deviation of 1.6.", "scatter": "Independent searches of one solute's outer waters scatter by about 6 kJ/mol, which here is a standard deviation of about 1.4 in the value.", "log₁₀ K of binding": {"ωB97M-V": 2.7, "PBE0-D3(BJ)": 3.1, "r²SCAN-D4": 3.1}, "agreement": "The 3 methods agree in sign, and span 0.4, or 15% of ωB97M-V's value. They share the structures and the model of the water, whose errors aren't in that spread."}, {"model": "with no outer waters", "equation": "[Ce(H₂O)₈]³⁺ + C₂H₃O₃⁻ ⇌ [Ce(C₂H₃O₃)(H₂O)₇]²⁺ + H₂O", "known_error": "Against 553 binding constants that were measured, or follow from measured constants, ωB97M-V's values with no outer waters were 9.3 powers of ten off on average (185% of their mean size), with a mean error of +9.3. The other methods' average misses were: PBE0-D3(BJ) 10.0, r²SCAN-D4 10.1, LC-ωPBE-D3(BJ) 10.4, CCSD(T) 9.1 (on 188). Between like-charged cases that differ only in the ion or the ligand, the 2741 changes were off by 121% of their measured mean size, and 93% of the 1754 of a power of ten or more had the right sign. Within one oxidation state, the 2708 changes were off by 120% of their measured mean size, and 93% of the 1736 of a power of ten or more had the right sign. The check of ωB97M-V, whose marks were 2 powers of ten, 50% and 85%, was missed. For the 172 with a ligand that we class, like this one, as binding by two donors, the mean error was +9.8, with a standard deviation of 4.6. For the 51 with this case's charges, the mean error was +10.5, with a standard deviation of 5.4. For the 12 with this ion, the mean error was +8.8, with a standard deviation of 4.4. For the 6 with this ligand, the mean error was +5.4, with a standard deviation of 1.6.", "log₁₀ K of binding": {"ωB97M-V": 5.2, "PBE0-D3(BJ)": 5.3, "r²SCAN-D4": 6.0, "LC-ωPBE-D3(BJ)": 4.7}, "agreement": "The 4 methods agree in sign, and span 1.3, or 25% of ωB97M-V's value. They share the structures and the model of the water, whose errors aren't in that spread.", "in_another_continuum": {"ωB97M-V in C-PCM": 10.3}}], "free_energy's_parts_kJ_per_mol": {"ωB97M-V energy in a vacuum": -1137.9, "ωB97M-V SMD solvation": 1077.3, "B3LYP-D4 nuclear motion, with spin and symmetry": 30.7, "total with no outer waters": -29.9, "ωB97M-V change to the model with outer waters": 14.7, "total with 12 outer waters": -15.2}, "species": [{"species": "[Ce(H₂O)₈]³⁺", "spin": "doublet", "spins_tried": ["doublet"], "ωB97M-V_⟨S²⟩": 0.75, "coordination_number": 8, "shape": "square antiprismatic", "bonds_to_the_centre": [{"donor": "H₂O", "B3LYP-D4_lengths_Å": [2.553, 2.557, 2.558, 2.562, 2.57, 2.571, 2.587, 2.587], "ωB97M-V_bond_orders": [0.32, 0.32, 0.32, 0.32, 0.31, 0.31, 0.3, 0.3]}], "ωB97M-V_charges_e": {"Ce": 1.59, "H₂O, on average": 0.18}, "ωB97M-V_spin_on_the_centre": 1.0, "most_positive_proton": {"on": "O", "ωB97M-V_charge_e": 0.432, "B3LYP-D4_bond_length_Å": 0.971}, "ωB97M-V_levels_eV": {"highest filled": -9.406, "lowest empty": 0.148}, "ωB97M-V_dipole_D": 0.64, "ωB97M-V_SMD_solvation_energy_kJ_per_mol": -1853.2, "B3LYP-D4_zero_point_energy_kJ_per_mol": 493.0, "symmetry_number": 8, "searched": {"relaxations by the learned potential": 528, "constitutions ranked by DFT": 22, "forms that DFT began to relax": 13}, "other_forms": [{"form": "[Ce(H₂O)₉]³⁺", "spin": "doublet", "shape": "tricapped trigonal prismatic", "donors": {"H₂O": 9}, "free_energy_above_it_with_no_outer_waters_kJ_per_mol": {"ωB97M-V": -2.5, "PBE0-D3(BJ)": 3.0, "r²SCAN-D4": -5.6, "LC-ωPBE-D3(BJ)": 4.5}}, {"form": "[Ce(H₂O)₇]³⁺", "spin": "doublet", "shape": "capped octahedral", "donors": {"H₂O": 7}, "free_energy_above_it_with_no_outer_waters_kJ_per_mol": {"ωB97M-V": 10.2, "PBE0-D3(BJ)": 6.1, "r²SCAN-D4": 14.4, "LC-ωPBE-D3(BJ)": 4.2}}], "forms_compared_with_outer_waters": {"about": "Each is from its own search, and as DFT left it. ", "forms": [{"form": "[Ce(H₂O)₈]³⁺", "spin": "doublet", "shape": "square antiprismatic", "donors": {"H₂O": 8}}, {"form": "[Ce(H₂O)₉]³⁺", "spin": "doublet", "shape": "capped square antiprismatic", "donors": {"H₂O": 9}}]}, "its_clusters_with_outer_waters": [{"hydrogen_bonds_given_to_the_outer_waters": 15, "hydrogen_bonds_taken_from_them": 6, "ωB97M-V_charge_on_them_e": 0.63, "B3LYP-D4_bonds_to_the_centre_Å": {"H₂O": [2.527, 2.54, 2.597, 2.598, 2.6, 2.601, 2.615, 2.618]}, "ωB97M-V_chemical_potential_less_that_with_no_outer_waters_kJ_per_mol": -4.1}, {"hydrogen_bonds_given_to_the_outer_waters": 15, "hydrogen_bonds_taken_from_them": 2, "ωB97M-V_charge_on_them_e": 0.85, "B3LYP-D4_bonds_to_the_centre_Å": {"H₂O": [2.527, 2.531, 2.538, 2.554, 2.568, 2.568, 2.625, 2.665]}, "ωB97M-V_chemical_potential_less_that_with_no_outer_waters_kJ_per_mol": -20.2}]}, {"species": "C₂H₃O₃⁻", "spin": "singlet", "the_ligands'_movable_protons_are_on": {"alcohol O": 1}, "most_positive_proton": {"on": "O", "ωB97M-V_charge_e": 0.384, "B3LYP-D4_bond_length_Å": 0.979}, "ωB97M-V_most_negative_donor's_charge_e": -0.77, "ωB97M-V_levels_eV": {"highest filled": -9.663, "lowest empty": 1.121}, "ωB97M-V_dipole_D": 4.49, "ωB97M-V_SMD_solvation_energy_kJ_per_mol": -275.6, "B3LYP-D4_zero_point_energy_kJ_per_mol": 140.9, "symmetry_number": 1, "searched": {"relaxations by the learned potential": 132, "constitutions ranked by DFT": 2, "forms that DFT began to relax": 1}, "its_clusters_with_outer_waters": [{"hydrogen_bonds_given_to_the_outer_waters": 0, "hydrogen_bonds_taken_from_them": 6, "ωB97M-V_charge_on_them_e": -0.37, "ωB97M-V_chemical_potential_less_that_with_no_outer_waters_kJ_per_mol": -4.8}, {"hydrogen_bonds_given_to_the_outer_waters": 1, "hydrogen_bonds_taken_from_them": 5, "ωB97M-V_charge_on_them_e": -0.29, "ωB97M-V_chemical_potential_less_that_with_no_outer_waters_kJ_per_mol": 5.3}, {"hydrogen_bonds_given_to_the_outer_waters": 1, "hydrogen_bonds_taken_from_them": 6, "ωB97M-V_charge_on_them_e": -0.34, "ωB97M-V_chemical_potential_less_that_with_no_outer_waters_kJ_per_mol": 8.6}]}, {"species": "[Ce(C₂H₃O₃)(H₂O)₇]²⁺", "spin": "doublet", "spins_tried": ["doublet"], "ωB97M-V_⟨S²⟩": 0.75, "coordination_number": 8, "shape": "dodecahedral", "bonds_to_the_centre": [{"donor": "carboxyl O of C₂H₃O₃", "B3LYP-D4_lengths_Å": [2.448], "ωB97M-V_bond_orders": [0.43]}, {"donor": "H₂O", "B3LYP-D4_lengths_Å": [2.561, 2.566, 2.579, 2.584, 2.594, 2.6, 2.612], "ωB97M-V_bond_orders": [0.32, 0.31, 0.3, 0.3, 0.3, 0.29, 0.29]}], "ωB97M-V_charges_e": {"Ce": 1.54, "C₂H₃O₃": -0.64, "H₂O, on average": 0.16}, "ωB97M-V_spin_on_the_centre": 1.01, "the_ligands'_movable_protons_are_on": {"alcohol O": 1}, "most_positive_proton": {"on": "O", "ωB97M-V_charge_e": 0.431, "B3LYP-D4_bond_length_Å": 0.971}, "ωB97M-V_levels_eV": {"highest filled": -9.179, "lowest empty": 0.238}, "ωB97M-V_dipole_D": 24.91, "ωB97M-V_SMD_solvation_energy_kJ_per_mol": -1020.6, "B3LYP-D4_zero_point_energy_kJ_per_mol": 582.9, "symmetry_number": 1, "searched": {"relaxations by the learned potential": 784, "constitutions ranked by DFT": 125, "forms that DFT began to relax": 27}, "other_forms": [{"form": "[Ce(C₂H₃O₃)(H₂O)₆]²⁺", "spin": "doublet", "shape": "dodecahedral", "donors": {"alcohol OH of C₂H₃O₃": 1, "carboxyl O of C₂H₃O₃": 1, "H₂O": 6}, "the_ligands'_movable_protons_are_on": {"alcohol O, bound to the centre": 1}, "free_energy_above_it_with_no_outer_waters_kJ_per_mol": {"ωB97M-V": -6.0, "PBE0-D3(BJ)": -5.2, "r²SCAN-D4": -0.9, "LC-ωPBE-D3(BJ)": -10.7}}, {"form": "[Ce(C₂H₃O₃)(H₂O)₈]²⁺", "spin": "doublet", "shape": "capped square antiprismatic", "donors": {"carboxyl O of C₂H₃O₃": 1, "H₂O": 8}, "the_ligands'_movable_protons_are_on": {"alcohol O": 1}, "free_energy_above_it_with_no_outer_waters_kJ_per_mol": {"ωB97M-V": 11.8, "PBE0-D3(BJ)": 18.8, "r²SCAN-D4": 11.3, "LC-ωPBE-D3(BJ)": 20.3}}], "B3LYP-D4_harmonic_wavenumbers_cm⁻¹": "31 37 44 56 62 66 73 80 82 92 98 107 108 109 118 121 126 129 132 142 154 158 192 207 213 220 222 237 240 250 254 265 270 273 281 288 304 309 343 374 394 396 406 409 435 463 545 586 680 693 813 931 1024 1090 1237 1251 1363 1427 1482 1558 1559 1560 1562 1565 1570 1591 1612 3031 3078 3497 3537 3659 3755 3756 3756 3757 3758 3807 3810 3834 3834 3836 3837 3838", "B3LYP-D4_atoms_Å": "Ce 0.000 0.000 0.000; O -4.258 -2.240 3.341; C -4.008 -1.438 2.203; C -2.520 -1.250 1.949; O -2.190 -0.532 0.955; O -1.709 -1.818 2.725; H -4.449 -1.894 1.299; H -4.464 -0.440 2.324; O 0.375 0.066 2.584; O 2.519 -0.497 0.244; O -0.570 -1.504 -1.999; O 1.199 1.094 -2.030; O -1.751 1.332 -1.355; O 0.367 2.436 0.700; O 0.231 -2.466 0.771; H -3.383 -2.511 3.678; H -0.246 -0.637 2.880; H 1.255 -0.223 2.871; H 3.133 0.226 0.040; H 2.799 -0.839 1.108; H -0.084 -2.341 -2.079; H -0.562 -1.110 -2.885; H 1.653 0.476 -2.626; H 1.863 1.766 -1.808; H -2.541 1.614 -0.866; H -1.435 2.124 -1.818; H 0.943 2.600 1.464; H 0.638 3.078 0.024; H -0.343 -2.486 1.568; H 1.113 -2.725 1.077", "forms_compared_with_outer_waters": {"about": "Each is from its own search, and as DFT left it. Their free energies are by ωB97M-V and the learned potential's vibrations, and are unsure by about 10 kJ/mol. ", "forms": [{"form": "[Ce(C₂H₃O₃)(H₂O)₇]²⁺", "spin": "doublet", "shape": "dodecahedral", "donors": {"carboxyl O of C₂H₃O₃": 1, "H₂O": 7}, "the_ligands'_movable_protons_are_on": {"alcohol O": 1}, "free_energy_kJ_per_mol": 0}, {"form": "[Ce(C₂H₃O₃)(H₂O)₆]²⁺", "spin": "doublet", "shape": "dodecahedral", "donors": {"alcohol OH of C₂H₃O₃": 1, "carboxyl O of C₂H₃O₃": 1, "H₂O": 6}, "the_ligands'_movable_protons_are_on": {"alcohol O, bound to the centre": 1}, "free_energy_kJ_per_mol": 17}, {"form": "[Ce(C₂H₃O₃)(H₂O)₈]²⁺", "spin": "doublet", "shape": "tricapped trigonal prismatic", "donors": {"carboxyl O of C₂H₃O₃": 1, "H₂O": 8}, "the_ligands'_movable_protons_are_on": {"alcohol O": 1}, "free_energy_kJ_per_mol": 19}, {"form": "[Ce(C₂H₃O₃)(H₂O)₇]²⁺", "spin": "doublet", "shape": "square antiprismatic", "donors": {"carboxyl O of C₂H₃O₃": 1, "H₂O": 7}, "the_ligands'_movable_protons_are_on": {"alcohol O": 1}, "free_energy_kJ_per_mol": 21}]}, "its_clusters_with_outer_waters": [{"hydrogen_bonds_given_to_the_outer_waters": 10, "hydrogen_bonds_taken_from_them": 3, "ωB97M-V_charge_on_them_e": 0.55, "B3LYP-D4_bonds_to_the_centre_Å": {"carboxyl O of C₂H₃O₃": [2.442], "H₂O": [2.522, 2.554, 2.586, 2.586, 2.599, 2.61, 2.625]}, "ωB97M-V_chemical_potential_less_that_with_no_outer_waters_kJ_per_mol": -3.4}], "the_first_cluster's_B3LYP-D4_atoms_Å": "Ce 0.000 0.000 0.000; O -3.365 -1.807 4.526; C -3.342 -1.352 3.185; C -1.929 -1.018 2.721; O -1.807 -0.594 1.531; O -0.992 -1.177 3.540; H -3.753 -2.121 2.508; H -3.960 -0.445 3.072; O 1.091 0.007 2.310; O 2.487 -0.313 -0.637; O -1.159 -1.585 -1.583; O 0.504 1.260 -2.230; O -1.982 1.571 -0.704; O 0.646 2.391 0.744; O 0.683 -2.416 0.672; H -2.437 -1.786 4.829; H 0.468 -0.521 2.870; H 1.968 -0.429 2.312; H 2.920 0.547 -0.864; H 2.962 -0.643 0.164; H -0.653 -2.420 -1.699; H -1.421 -1.311 -2.503; H 0.681 0.710 -3.034; H 1.286 1.822 -2.133; H -2.655 1.745 0.012; H -1.563 2.433 -0.864; H 1.367 2.509 1.418; H 0.874 3.026 0.030; H 1.545 -2.444 1.113; H 0.757 -3.013 -0.111; O 0.981 -0.358 -4.371; H 1.589 -0.998 -3.922; H 1.474 0.007 -5.121; O 4.725 1.638 1.416; H 4.499 1.843 0.476; H 5.637 1.937 1.550; O 3.668 -0.853 1.769; H 4.261 -1.573 2.029; H 4.209 -0.027 1.754; O 0.652 -3.675 -1.728; H 0.667 -4.611 -1.978; H 1.389 -3.228 -2.214; O 2.492 -1.987 -2.791; H 3.389 -2.252 -3.044; H 2.590 -1.396 -2.000; O -1.756 -0.851 -4.105; H -0.834 -0.609 -4.339; H -2.224 -0.004 -3.907; O 1.793 4.086 -1.136; H 1.399 4.279 -2.002; H 2.047 4.950 -0.775; O -1.374 2.765 2.658; H -1.309 3.667 3.006; H -0.695 2.713 1.947; O 3.717 2.090 -1.096; H 4.295 2.167 -1.870; H 3.104 2.861 -1.137; O -3.651 2.102 1.331; H -4.194 2.888 1.171; H -2.902 2.412 1.901; O 2.572 2.870 2.588; H 2.734 3.824 2.640; H 3.412 2.486 2.240; O -3.183 1.319 -3.214; H -3.059 2.182 -3.637; H -2.793 1.418 -2.315"}], "run_times": ["a search by a learned potential (OrbMol-v2, with a cheap continuum), with single points by B3LYP-D4 in C-PCM water in PySCF, 4 runs (3 to 31 atoms): 18 to 1,231 s each on 8 vCPUs (AMD EPYC).", "relaxation of the likeliest forms by B3LYP-D4 in C-PCM water, in PySCF, 7 runs (27 to 33 atoms): 551 to 5,153 s each on 16 vCPUs (AMD EPYC, Intel Xeon).", "a search by a learned potential (OrbMol-v2, with a cheap continuum), with single points and forces by B3LYP-D4 in C-PCM water in PySCF, 3 runs (30 to 33 atoms): 680 to 4,726 s each on 8 vCPUs (AMD EPYC).", "a search by a learned potential (OrbMol-v2, with a cheap continuum and a closed-shell stand-in for the centre), with single points by B3LYP-D4 in C-PCM water in PySCF, 2 runs (28 to 33 atoms): 506 to 3,706 s each on 8 vCPUs (AMD EPYC).", "a search by a learned potential (OrbMol-v2, with a cheap continuum and a closed-shell stand-in for the centre), with single points and forces by B3LYP-D4 in C-PCM water in PySCF, 2 runs (28 to 36 atoms): 740 to 4,525 s each on 8 vCPUs (AMD EPYC).", "relaxation of the likeliest forms by B3LYP-D4 in C-PCM water, in PySCF (19 atoms): 372 s on 8 vCPUs (AMD EPYC).", "relaxation of the likeliest forms by B3LYP-D4 in C-PCM water, in PySCF, 2 runs (3 to 8 atoms): 17 to 38 s each on 4 vCPUs (AMD EPYC).", "vibrations by B3LYP-D4 in C-PCM water, in PySCF, 2 runs (3 to 8 atoms): 5 to 54 s each on 4 vCPUs (AMD EPYC, Intel Xeon).", "def2-TZVPD single points in PySCF, in four functionals in SMD water, and in ωB97M-V also in C-PCM and a vacuum, 9 runs (3 to 25 atoms): 11 to 1,586 s each on 4 vCPUs (AMD EPYC, Intel Xeon).", "def2-TZVPD single points in PySCF, in four functionals in SMD water, and in ωB97M-V also in C-PCM and a vacuum, 10 runs (27 to 33 atoms): 748 to 1,913 s each on 8 vCPUs (AMD EPYC, Intel Xeon).", "vibrations by B3LYP-D4 in C-PCM water, in PySCF, 6 runs (27 to 33 atoms): 958 to 1,961 s each on 32 vCPUs (AMD EPYC, Intel Xeon).", "vibrations by B3LYP-D4 in C-PCM water, in PySCF, 2 runs (22 to 25 atoms): 736 to 1,107 s each on 16 vCPUs (AMD EPYC).", "a search of outer waters by a learned potential (OrbMol-v2, with a cheap continuum), 11 runs (44 to 69 atoms): 566 to 1,706 s each on 32 vCPUs (AMD EPYC, Intel Xeon).", "relaxation with outer waters by B3LYP-D4 in C-PCM water, in PySCF, 16 runs (61 to 69 atoms): 1,302 to 4,313 s each on 32 vCPUs (AMD EPYC, Intel Xeon).", "a search of outer waters by a learned potential (OrbMol-v2, with a cheap continuum), with a closed-shell stand-in for the centre, 8 runs (61 to 69 atoms): 1,312 to 3,002 s each on 32 vCPUs (AMD EPYC, Intel Xeon).", "def2-TZVPD single points in PySCF, in three functionals in SMD water, 6 runs (61 to 66 atoms): 1,321 to 1,954 s each on 32 vCPUs (AMD EPYC, Intel Xeon).", "vibrations with outer waters by B3LYP-D4 in C-PCM water, in PySCF, 20 runs (44 to 66 atoms): 1,260 to 5,533 s each on 32 vCPUs (AMD EPYC, Intel Xeon).", "relaxation with outer waters by B3LYP-D4 in C-PCM water, in PySCF, 3 runs (44 atoms): 352 to 851 s each on 16 vCPUs (AMD EPYC).", "def2-TZVPD single points in PySCF, in three functionals in SMD water, 3 runs (44 atoms): 666 to 838 s each on 16 vCPUs (AMD EPYC).", "a search for forms with more bound waters by a learned potential (OrbMol-v2, with a cheap continuum), with single points by B3LYP-D4 in C-PCM water in PySCF (33 atoms): 284 s on 16 vCPUs (Intel Xeon).", "def2-TZVPD single points in PySCF, in three functionals in SMD water, 2 runs (69 atoms): 1,585 to 1,623 s each on 60 vCPUs (AMD EPYC, Intel Xeon)."]}